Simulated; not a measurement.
{"formula": "ZnSnO3", "space_group": "R-3", "property": "point defect", "of": {"defect": "interstitial Zn"}, "method": {"name": "HSE06 supercell at one k-point, with the atoms held where r²SCAN left them after a search in PBEsol, and corrected for its size", "program": "VASP 6.6.1, with our DFT code for the band gap and the permittivities, and pydefect 0.10.1 for the correction", "known_error": "This sort of defect wasn't checked systematically, but donors' levels deeper than 0.1 eV were 0.3 eV from measured ones on average, and anion vacancies' 0.5 eV."}, "notes": ["Charges from +2 to 0 were calculated, in a supercell of 80 atoms whose images lie 10.6 Å apart. There, at one mean-value k-point, away from Γ, VASP relaxed six defect structures with PBEsol, and then, with r²SCAN, the best at each charge that the defect held. A relaxation stops, often at its first step in the second functional, once it is predicted to gain under 4 meV more in the first or 8 meV in the second, and that gain is counted. One that runs out of steps may have up to 50 meV left. The size correction (after Kumagai and Oba) uses a static permittivity of 11.8 to 17.7 by axis.", "Only its likeliest places were calculated, so a lower one may have been missed. Only the nearest neighbours are listed, so longer bonds may be left out.", "The remaining notes are on the crystal's structure and ground state.", "A real form can lie above another if it is made at high pressure or temperature. DFT can also misrank two forms, as r²SCAN puts rutile above anatase, and hcp Co above bcc.", "The gap of an oxide of Zn, Cd, In or tetravalent Sn in r²SCAN is often half the real one."], "caution": "Some of these results are doubtful; see the notes after them.", "structure": {"cell": {"a": 5.3, "c": 14.058}, "sites": [["Zn", "6c", 0, 0, 0.1351], ["Sn", "6c", 0, 0, 0.3503], ["O", "18f", 0.0074, 0.3061, 0.2519]], "relaxed_in": "r²SCAN", "starting_structure": "a calculated one from the Materials Project"}, "values": {"host_band_gap_eV": 3.35, "stable_charges": [2, 1, 0], "further_charges_may_be_stable": true, "transition_levels": [{"charges": "+2/+1", "above_valence_band_eV": 3.29, "below_conduction_band_eV": 0.07, "kind": "shallow donor"}, {"charges": "+1/0", "above_valence_band_eV": 3.34, "below_conduction_band_eV": 0.02, "kind": "shallow donor"}]}, "ground_state": {"method": "r²SCAN", "program": "our DFT code", "energy_above_hull_meV_per_atom": 55, "magnetic_order": "none"}, "notes_on_the_results": {"notes": ["VASP then ran HSE06 on two of the defect's structures and on the perfect cell, with the atoms held. Those are the states that were stable in r²SCAN or might become so, and the hybrid hasn't tested any other charge. The valence-band top is the perfect cell's highest level, moved by r²SCAN's step from its k-point to the true top, and the gap of 3.4 eV is HSE06's by our DFT code. These values leave out spin–orbit coupling, which hardly changes the ground state's gap.", "As the Fermi level rises through the gap, the defect's charge goes from +2 to +1, then 0. (+2/+1) is shallow: no deeper state of its electron was found, and a hydrogen-like model with a calculated band mass of 0.23 free-electron masses binds it by roughly 0.068 eV. (+1/0) is shallow: no deeper state of its electron was found, and a hydrogen-like model with a calculated band mass of 0.23 free-electron masses binds it by roughly 0.017 eV. No negative state was found to be stable in the gap.", "Counting from the valence-band top, the study from r²SCAN's energies, in the same gap, has (+2/+1) shallow, about 0.068 eV from the conduction-band bottom by a hydrogen-like model; (+1/0) shallow, about 0.017 eV from the conduction-band bottom by a hydrogen-like model.", "At a charge of +2, it has 6 O at 2.11 Å.", "In HSE06 some of the charge is in a band at a charge of +1, so that state is left out.", "No run was made at a negative charge, since the search stops where PBEsol shows no level of the defect's own for more electrons, so such a state isn't ruled out.", "These further numbers aren't settled. A state at a charge of +1 isn't counted, since some of the charge is in a band. If it is counted, then by HSE06's own states, at +2 and +1, (+2/+1) lies 0.63 eV inside the conduction band. The energy of so spread an electron depends on the cell. At its one k-point, the perfect crystal's lowest empty level lies 1.10 eV above the conduction-band bottom, and the electron gains up to 0.14 eV by exchange with itself.", "A shallow level's depth isn't the hybrid's own, since the model takes its mass and permittivity from the study in r²SCAN. HSE06 often makes so wide a gap too narrow, by a few tenths of an eV or, in the widest, by over 2 eV, so levels may lie further from one edge or both than is given, and one just inside the true gap may be missed.", "The remaining notes are on the crystal's structure and ground state.", "Another structure of this formula, one from the Materials Project in space group R3c, lies 23 meV per atom below the crystal."]}, "run_times": {"this_property": ["Our DFT code, r²SCAN single point (10 atoms, 98 k-points): 5 s on 4 vCPUs (AMD EPYC).", "Our DFT code, HSE06 single point with band energies (10 atoms, 98 k-points, bands at 1 k-point): 27 s on 16 vCPUs (AMD EPYC).", "Our DFT code, r²SCAN single point with band energies (10 atoms, 196 k-points, bands at 4 k-points): 8 s on 4 vCPUs (AMD EPYC).", "Our DFT code, r²SCAN DFPT Γ-point phonons, permittivity and Born charges with their ground state (10 atoms, 5×5×5 k-mesh, further k-points of its own for the field's response): 19 s on 16 vCPUs (AMD EPYC).", "pydefect, finite-size charge corrections, 7 runs: 2 to 3 s each on 4 vCPUs (Intel Xeon), summing to 17 s.", "Its runs, timed or not, include those on the perfect crystal, and the semilocal search for the defect's structures."]}}